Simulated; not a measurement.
{"formula": "FeSbO2At", "space_group": "P2_1/m", "property": "refractive index and optical absorption", "method": {"name": "r²SCAN+rVV10 by independent particles, moved to HSE06's gap, without excitons, local fields, phonons or spin–orbit coupling", "program": "dft", "known_error": "We have no test on magnets, and in our tests on 54 other crystals with direct gaps over 1.2 eV, it missed the refractive index measured below the gap by 3% on average."}, "notes": ["HSE06 can hold up moments and open a false gap in a compound that is really a metal, as many with one d electron or a mixed valence are.", "The onsets share the error of HSE06's gap. In our tests on 44 magnetic insulators of 3d metals, HSE06 missed the measured gap, mostly an edge of absorption, by 0.7 eV on average, and was usually too wide.", "The remaining notes are on the crystal's structure and ground state.", "Nearly all the compounds of At from which the hull is built are copies of like elements' compounds, so a missing competing phase is likelier than usual.", "Spin–orbit coupling, left out unless a result names it, is strong in At. In our r²SCAN tests it raised four astatides' formation energies by 0.2 eV per At atom, lowered KAtF₄'s by as much, and narrowed the astatides' gaps by up to 0.9 eV.", "Without a U, the gap in r²SCAN+rVV10 of a compound with moments on an open d shell can be several times too narrow.", "r²SCAN+rVV10 can choose the wrong magnetic order, or give one to a crystal that really has none."], "caution": "The crystal's structure or ground state is in some doubt; see the notes after the results.", "structure": {"cell": {"a": 6.84, "b": 4.148, "c": 7.73, "beta": 99.5}, "sites": [["Fe", "2e", 0.1326, 0.25, 0.0717], ["Sb", "2e", 0.6374, 0.25, 0.1533], ["O", "2e", 0.3947, 0.25, 0.9499], ["O", "2e", 0.8395, 0.25, -0.007], ["At", "2e", 0.2308, 0.25, 0.4176]], "relaxed_in": "r²SCAN+rVV10", "starting_structure": "a guess, made by putting other elements into another crystal's structure, with its cell estimated from like compounds, by learned potentials and a fit to DFT's volumes"}, "values": {"refractive_index_at_long_wavelengths": 2.41, "electronic_permittivity": 5.79, "refractive_index_at_589_nm": 2.61, "refractive_index_at_589_nm_by_polarisation": {"along b": 2.24, "at 37° from a": 2.5, "at 47° from c": 3.09}, "birefringence_at_long_wavelengths": 0.093, "birefringence_at_589_nm": 0.849, "abbe_number": null, "onset_of_direct_absorption_at_1_per_μm_eV": 1.85, "onset_above_band_gap_eV": 0.16, "onset_of_direct_absorption_at_10_per_μm_eV": 1.87, "direct_absorption_at_589_nm_per_μm": 7.2, "efficiency_of_an_ideal_solar_cell_0.5_μm_thick_by_direct_absorption_percent": 23.2}, "ground_state": {"method": "r²SCAN+rVV10", "program": "dft", "energy_above_hull_meV_per_atom": 201, "magnetic_order": "antiferromagnetic"}, "notes_on_the_results": {"notes": ["Every transition is moved up by 1.66 eV, which makes the least direct gap 1.85 eV, as in HSE06. The band gap in HSE06 is 1.69 eV, and without phonons nothing is absorbed between the two.", "The transition across r²SCAN+rVV10's least direct gap is weak: its Kane energy 2|p|²/m is 0.06 eV, as a mean over polarisations. The first transition at that point whose mean Kane energy is 1 eV or more lies 2.91 eV higher. But absorption is strong just above that gap, so the transition across the least direct gap doesn't describe the edge.", "Some polarisation reaches 1 per μm at 1.85 eV, and at 2.59 eV all of them do, a spread of 0.74 eV. The first polarisation lies along b and the last at 39° from c, 90° apart.", "Up to 9 eV, the mean ε₂, smoothed by 0.1 eV, has 7 peaks, of which the lowest in energy and the most prominent are 1.9 at 1.9 eV, 2.2 at 2.9 eV, 6.1 at 5.8 eV and 5.3 at 8.6 eV.", "Light of 589 nm lies above the direct gap, so the index there is the real part of a complex one, which we haven't tested and which can change fast with the wavelength. The mean index doesn't rise from 656 nm to 486, where it is 2.84 and 2.51, so it has no Abbe number.", "The mean indices, the absorption, its onsets and the efficiency are from n and k averaged over the three principal polarisations, whose permittivities are the eigenvalues of the complex tensor. The electronic permittivity is the mean of those eigenvalues in the static limit, and so needn't be the mean index squared. At 589 nm the three polarisations have indices of 2.24, 2.51 and 3.08, and coefficients 4πk/λ of 18, 0.77 and 3.0 per μm. The onsets that are given for single polarisations are for linear ones, which needn't be these. Where the polarisations differ much, a real film or powder can be far from their mean, depending on its grains' size and orientation.", "Sunlight (AM1.5G) offers 22.8 mA/cm² above the band gap of 1.69 eV, of which a film 500 nm thick on a mirror, with no reflection at its front, absorbs 18.2 by direct transitions. With only the radiative loss of a perfect absorber with that gap, a film's efficiency would be 23.2%. That is as uncertain as the absorption near the edge.", "The shift exceeds the gap that it corrects, so the strength of the absorption near the edge is uncertain. Where that absorption is strong, the index is uncertain too, even at long wavelengths. In a magnet one shift for all transitions is crude, and those within an ion's own shell, which colour many such crystals, are missing. Local fields would lower the index and the absorption most for light polarised perpendicular to its layers. In our tests on four layered semiconductors, that index less the one within the layers was 0.2 to 0.6 too high, so a large birefringence may be half the real one, and a small one many times too small or of the wrong sign. If p, d or f levels of Sb and At form a band edge, spin–orbit coupling mixes them, which can brighten a weak or forbidden transition, though not one that parity forbids, and can shrink the spread between polarisations.", "The remaining notes are on the crystal's structure and ground state.", "The ground state's band edges weren't searched for again with spin–orbit coupling, so its gap with that may be too wide."]}, "run_times": {"this_property": ["HSE06 single point with band energies (20 atoms, 18 k-points, bands at 11 k-points, spin-polarised): 85 s on 16 vCPUs (AMD EPYC).", "r²SCAN+rVV10 single point with independent-particle optics, 2 runs (20 atoms, 216 k-points, spin-polarised): 53 s (1 k-point for the optics, 45 empty bands) and 79 min (102 empty bands, k·p interpolation between the k-points) on 16 vCPUs.", "Together these used 22 vCPU-hours."]}}